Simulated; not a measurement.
{"formula": "CdS", "space_group": "P6_3mc", "property": "the optical frequencies, with the atoms that move in each", "method": {"name": "lattice dynamics at Γ, starting from the crystal as relaxed in revPBE", "program": "our DFT code", "run_in": "revPBE", "as_run": ["Our DFT code calculated the vibrations at Γ by perturbation theory in revPBE, for the relaxed crystal."], "in_general": "The harmonic frequencies at the zone centre of the primitive cell are calculated in the ground state's own method and magnetic order, for a metal or an insulator. They leave out the longitudinal shift, anharmonicity and the rest of the zone, so they can't show that a crystal is stable. Against 15 or more crystals' measurements, r²SCAN's and HSE06's highest frequency was typically 2 or 3% off, more if soft. Our DFT code gives the force constants, or VASP the forces on displaced atoms, from which our own scripts take them. The scripts impose the crystal's symmetry and the acoustic sum rule, and find the modes."}, "notes": ["Our DFT code calculated the vibrations at Γ by perturbation theory in revPBE, for the relaxed crystal."], "structure": {"cell": {"a": 4.239, "c": 6.893}, "sites": [["Cd", "2b", "1/3", "2/3", 0], ["S", "2b", "1/3", "2/3", 0.377]], "relaxed_in": "revPBE", "starting_structure": "a measured one from the Crystallography Open Database"}, "values": {"lowest_optical_vibration_at_Γ_in_cm⁻¹": 44, "highest_vibration_at_Γ_without_the_longitudinal_shift_in_cm⁻¹": 271}, "notes_on_the_results": {"notes": ["Optical vibrations at Γ in cm⁻¹, each with the element that has the largest share of its kinetic energy: 44 (×2, 85% Cd), 126 (98% Cd), 200 (78% S), 209 (×2, 78% S), 221 (×2, 85% S), 271 (98% S). In a polar crystal these are the transverse frequencies.", "Each element's frequency in cm⁻¹, if one of its atoms moved in every primitive cell, all in step, with the other atoms held, as a root mean square over sites and directions: Cd 103 and S 206. The root mean square of all the frequencies at Γ, with the three acoustic ones as zero, is 163 cm⁻¹."]}, "run_times": {"this_calculation": ["Our DFT code, revPBE DFPT Γ-point phonons with their ground state (4 atoms, 320 k-points): 20 s on 4 vCPUs (Intel Xeon).", "Our DFT code, revPBE DFPT Γ-point phonons with their ground state (4 atoms, 1,008 k-points): 21 s on 16 vCPUs (Intel Xeon).", "Together these used 6.9 vCPU-minutes."]}}